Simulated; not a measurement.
{"formula": "YZr2Ga6", "space_group": "P6/mmm", "property": "Bader charges", "method": {"name": "r²SCAN, with Bader's analysis of the density", "program": "our DFT code", "known_error": "In our tests on over 100 crystals, our DFT code's and VASP's mean charges of an element differed by 0.01 e in the median, and by about 0.3 e at most, in perchlorates, where our DFT code's match a calculation with all the electrons."}, "notes": ["A Bader charge is not an oxidation state: in a salt it's usually smaller, and in an alloy it also counts how the atoms share the space.", "Our own script averages the atoms' charges, and gives any maximum of the density on a bond between two like atoms of a non-metal or metalloid to those atoms.", "Electrons between the atoms, as in an electride, count as an atom's unless the density has a maximum there."], "structure": {"cell": {"a": 7.13, "c": 3.798}, "sites": [["Y", "1a", 0, 0, 0], ["Zr", "2c", "1/3", "2/3", 0], ["Ga", "6k", 0.3359, 0, 0.5]], "relaxed_in": "r²SCAN", "starting_structure": "a calculated one from the Alexandria database"}, "values": {"mean_charges_e": {"Y": 1.57, "Zr": 1.44, "Ga": -0.74}, "mean_basin_volumes_Å3": {"Y": 15.6, "Zr": 16.5, "Ga": 19.8}}, "ground_state": {"method": "r²SCAN", "program": "our DFT code", "energy_above_hull_meV_per_atom": 65, "magnetic_order": "none"}, "run_times": {"this_property": ["Our DFT code, r²SCAN single point with Bader charges (9 atoms, 637 k-points): 25 s on 4 vCPUs (AMD EPYC)."]}}